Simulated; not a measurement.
{"formula": "MoOF", "space_group": "P3m1", "property": "altermagnetism and spin splitting", "method": {"name": "r²SCAN+U+rVV10 (U = 2.7 eV on Mo)", "program": "our DFT code", "known_error": "Its classing of a given order agreed with a second analysis for all 137 antiferromagnets in our tests, so it is as sure as the calculated order and structure."}, "notes": ["The remaining notes are on the crystal's structure and ground state.", "In r²SCAN+U, our DFT code puts Mo₂O₃, of which our lists have no measured sample, 0.2 eV per Mo below a mixture of Mo and MoO₂, with the metal at its fitted energy. VASP, whose U acts on other orbitals, puts it 0.1 eV above. So the energy of a reaction in which trivalent Mo changes its valence is unsure by a few tenths of an eV per Mo, which can bear on the energy above the hull.", "r²SCAN+U+rVV10 can choose the wrong magnetic order, or give one to a crystal that really has none."], "caution": "The crystal's structure or ground state is in some doubt; see the notes after the results.", "structure": {"cell": {"a": 3.326, "c": 3.976}, "sites": [["Mo", "1a", 0, 0, 0], ["O", "1b", "1/3", "2/3", 0.1972], ["F", "1c", "2/3", "1/3", 0.7397]], "relaxed_in": "r²SCAN+U+rVV10 (U = 2.7 eV on Mo)", "starting_structure": "a calculated one from the Alexandria database"}, "values": {"is_altermagnet": false, "largest_spin_moment_within_a_sphere_μB": 1.73}, "ground_state": {"method": "r²SCAN+U+rVV10", "program": "our DFT code", "energy_above_hull_meV_per_atom": 191, "magnetic_order": "antiferromagnetic"}, "notes_on_the_results": {"notes": ["In the calculated order, spins are parallel out to 3.33 Å, and opposed in all of the Mo–Mo pairs at 3.98 Å and in all at 5.18 Å. The real crystal's pattern can be another.", "It isn't an altermagnet, since a translation takes one spin's atoms to the other's, which makes the two spins' bands the same at every k-point. None of the orders that were searched is one.", "The remaining notes are on the crystal's structure and ground state.", "Another structure of this formula, one built by analogy with a form of CrOF, in space group P2_1/c, lies 119 meV per atom below the crystal.", "A U works against bonds between atoms of Mo or W, and favours moments in their place. In this crystal, atoms of Mo or W have moments, and their polyhedra share edges or faces. Not all such neighbours really bond. But if these do, their moments, their couplings and the gap may be false, and a form with shorter bonds may be more stable. An oxide may also seem much more stable than it is: of 36 with such moments, the U lowered the energy above the hull in 28, and by over 100 meV per atom in 11.", "The gap in r²SCAN+U+rVV10 may be too narrow, but a U on Mo or W can also open a gap in a crystal that is really a metal."]}}